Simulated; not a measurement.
{"about": "The threshold displacement energy is the least kinetic energy that one atom of a crystal has to be given for a defect to be left behind. It decides which ions and electrons damage the crystal in plasma etching, ion implantation and electron microscopy, and it depends strongly on the direction of the kick. This record gathers one atom's thresholds in all the directions that were calculated, each of which has a record of its own. Simulators of implantation and radiation damage take the mean over directions. The damage may be among any of the crystal's elements, and not only the struck one.", "case": "W, bonded to 6 Se, in WSe2 (2H structure)", "method": "Born–Oppenheimer molecular dynamics in r²SCAN, in VASP (plane waves to 300 eV, the PAW files W_sv, Se, the Γ point alone, no spin, and Gaussian smearing of 0.1 eV), in a cell of 150 atoms at the lattice constants of r²SCAN+rVV10. One atom of the relaxed crystal is given the kick, and our own velocity Verlet integrator moves the atoms on VASP's forces. Friction on the half of the atoms that lie farthest from the kick stands in for the rest of the crystal. A trajectory ends once every atom is back on a site of its own element, though not necessarily its first one, or once the damage has stopped changing. What is left is then relaxed, and counts as damage if an atom is still out of place and the cell lies over 0.5 eV above the perfect one. The kick is raised in strides of 20%, or more while no atom gets far, and the first stride that leaves damage is halved. Where an atom first went over 1.8 bonds and came back, at under two thirds of the threshold, the kicks 9.5% on either side are tried too. This is the bulk crystal, in which the next layer stops an atom that would leave a monolayer.", "limits": "The nuclei are classical and start at rest, with no thermal or zero-point motion, which would blur the threshold. The electrons stay in their lowest state without spin, so excited states and doping play no part. The cell as a whole is neutral, though a vacancy and an interstitial in it can take opposite charges. Damage counts as lasting if it's still there at the end, however small the barrier to its healing, so much of it may not survive at room temperature. A stronger kick doesn't always leave more damage, and a narrow window of damage can be missed between the kicks that were tried, or below them.", "tests_of_the_method": "The cell's size, the friction and the rules for ending a trajectory were tested without DFT, on 180 thresholds in eight classical models of Si, diamond, SiC, GaN, CdTe, quartz and MgO, against longer runs in cells of about 4,000 atoms with no friction, and with the damage relaxed in both. Of the thresholds for any damage, 60% were the same and 86% within 20%, but 8% differed by over a factor of 1.5, and those for a vacancy and an interstitial did about as well. In the same models a search in steps of 9.5% found a lower window of damage in a tenth of the cases, a median 30% lower. The PAW files' errors at short range are from two free atoms' energy in r²SCAN, in VASP at 400 eV, less that with all electrons, in PySCF. Of 24 relaxed vacancy–interstitial pairs that were drawn at random (in Al2O3, AlN, GaAs, Ge, MgO, Si3N4, SiC, SiGe, SiO2), and run for 0.5 ps at about 250 K, 24 lasted. ", "lab_check": "In crystals of this sort these thresholds haven't been checked against measurements. In oxides, the same method's least thresholds for O came out 60% and 72% under two measured ones.", "crystal_in_r²SCAN": {"name": "WSe2 (2H structure)", "axes_in_which_directions_are_indexed_Å": {"a": [3.305, 0.0, 0.0], "b": [-1.653, 2.863, 0.0], "c": [0.0, 0.0, 13.18]}, "volume_per_atom_Å³": 20.78, "masses_Da": {"W": 183.84, "Se": 78.97}, "shortest_distance_between_the_supercell's_images_Å": 15.8, "the_struck_atom's_bonds_Å": {"Se": [2.53, 2.53, 2.53, 2.53, 2.53, 2.53]}, "note": "The cell, and so its axes and volume, are r²SCAN+rVV10's.", "the_struck_atom's_Bader_charge": 1.09, "mean_Bader_charges": {"W": 1.09, "Se": -0.55}}, "threshold_in_r²SCAN_for_any_lasting_damage": {"least_found": {"eV": 16.4, "direction": "about 3° off the line of one of its bonds, towards that neighbour, 3° from pointing at a bonded neighbour", "note": "The site that is emptied is one of Se."}, "mean_over_random_directions": {"eV": 35.0, "standard_error_eV": 3.5, "standard_error_as_percent": 10, "directions": 6, "note": "In 1 of its 6 directions, the kick empties a site of another element, and none of W."}}, "threshold_in_r²SCAN_for_a_vacancy_and_an_interstitial": {"least_found": {"eV": 16.4, "direction": "about 3° off the line of one of its bonds, towards that neighbour, 3° from pointing at a bonded neighbour", "note": "The site that is emptied is one of Se."}, "mean_over_random_directions": {"eV": 40.3, "standard_error_eV": 4.6, "standard_error_as_percent": 11, "directions": 6, "note": "In 2 of its 6 directions, the kick empties a site of another element, and none of W."}}, "by_direction_in_r²SCAN": [{"direction": "about 3° off [0 0 0 1], 48° from pointing at a bonded neighbour", "unit_vector": [-0.038, 0.034, 0.999], "for_any_lasting_damage_eV": 23.7, "for_a_vacancy_and_an_interstitial_eV": 23.7, "note": "In this direction the damage was watched three times as long as in others, since that of one kick had healed, or seemed to change, after the usual time."}, {"direction": "about 3° off [1 1 −2 0], 46° from pointing at a bonded neighbour", "unit_vector": [0.502, 0.863, 0.053], "for_any_lasting_damage_eV": 23.7, "for_a_vacancy_and_an_interstitial_eV": "None of the kicks that were tried, up to 74.0 eV, left it.", "note": "This direction was run again in a slightly larger cell of another shape. The first, which other directions use, repeats along the kick after only five metal atoms, and in MoS2 and WS2 kicks slid that whole endless row, which passed for damage.", "doubts": ["Some of these results are doubtful; see the notes after them."], "notes_on_the_results": {"doubts": ["At 24.8 eV an atom ends 0.70 bonds from its own site, close to where that site would count as empty or not, so the threshold for a vacancy may rest on our choice of that limit.", "At 29.7 eV an atom ends 0.69 bonds from its own site, close to where that site would count as empty or not, so the threshold for a vacancy may rest on our choice of that limit.", "At 35.7 eV an atom ends 0.77 bonds from its own site, close to where that site would count as empty or not, so the threshold for a vacancy may rest on our choice of that limit.", "At 51.4 eV an atom ends 0.74 bonds from its own site, close to where that site would count as empty or not, so the threshold for a vacancy may rest on our choice of that limit.", "At 74.0 eV an atom ends 0.74 bonds from its own site, close to where that site would count as empty or not, so the threshold for a vacancy may rest on our choice of that limit."]}}, {"direction": "about 3° off [1 0 −1 0], 65° from pointing at a bonded neighbour", "unit_vector": [0.889, 0.457, 0.018], "for_any_lasting_damage_eV": 28.4, "for_a_vacancy_and_an_interstitial_eV": 28.4}, {"direction": "about 3° off [−1 0 1 0], 38° from pointing at a bonded neighbour", "unit_vector": [-0.847, -0.53, -0.039], "for_any_lasting_damage_eV": 41.0, "for_a_vacancy_and_an_interstitial_eV": 41.0}, {"direction": "about 3° off the line of one of its bonds, towards that neighbour, 3° from pointing at a bonded neighbour", "unit_vector": [-0.683, -0.334, -0.65], "for_any_lasting_damage_eV": 16.4, "for_a_vacancy_and_an_interstitial_eV": 16.4, "note": "The site that is emptied is one of Se."}, {"direction": "about 3° off the line of one of its bonds, away from that neighbour, 42° from pointing at a bonded neighbour", "unit_vector": [0.649, 0.335, 0.683], "for_any_lasting_damage_eV": 23.7, "for_a_vacancy_and_an_interstitial_eV": 23.7}, {"direction": "random direction 1, along [−0.32 1 −0.68 −0.47], 16° from pointing at a bonded neighbour", "unit_vector": [-0.201, 0.598, -0.776], "for_any_lasting_damage_eV": 28.4, "for_a_vacancy_and_an_interstitial_eV": 37.4, "note": "The site that is emptied is one of Se.", "doubts": ["Some of these results are doubtful; see the notes after them."], "notes_on_the_results": {"doubts": ["At 29.7 eV a site of W is filled only by an atom of Se that is 0.48 bonds from it, and could also be called empty, so the threshold for a vacancy may rest on our rule for an empty site.", "At 39.1 eV an atom ends 0.90 bonds from its own site, close to where that site would count as empty or not, so the threshold for a vacancy may rest on our choice of that limit.", "The damage at 29.7 eV lies in a narrow window, since the next stronger kick that was tried, 35.7 eV, left none."]}}, {"direction": "random direction 2, along [−1 0.52 0.48 0.11], 36° from pointing at a bonded neighbour", "unit_vector": [-0.96, 0.019, 0.28], "for_any_lasting_damage_eV": 49.1, "for_a_vacancy_and_an_interstitial_eV": 49.1, "note": "The site that is emptied is one of Se."}, {"direction": "random direction 3, along [1 −0.71 −0.29 −0.73], 24° from pointing at a bonded neighbour", "unit_vector": [0.453, -0.11, -0.885], "for_any_lasting_damage_eV": 26.0, "for_a_vacancy_and_an_interstitial_eV": 31.1, "doubts": ["Some of these results are doubtful; see the notes after them."], "notes_on_the_results": {"doubts": ["At 27.1 eV a site of W is filled only by an atom of Se that is 0.48 bonds from it, and could also be called empty, so the threshold for a vacancy may rest on our rule for an empty site.", "At 29.7 eV a site of W is filled only by an atom of Se that is 0.49 bonds from it, and could also be called empty, so the threshold for a vacancy may rest on our rule for an empty site."]}}, {"direction": "random direction 4, along [−1 0.5 0.5 0.29], 24° from pointing at a bonded neighbour", "unit_vector": [-0.795, 0.004, 0.607], "for_any_lasting_damage_eV": 34.2, "for_a_vacancy_and_an_interstitial_eV": 34.2}, {"direction": "random direction 5, along [0.69 0.31 −1 −0.51], 31° from pointing at a bonded neighbour", "unit_vector": [0.404, 0.442, -0.801], "for_any_lasting_damage_eV": 31.1, "for_a_vacancy_and_an_interstitial_eV": 31.1, "note": "In this direction the damage was watched three times as long as in others, since that of one kick had healed, or seemed to change, after the usual time.", "doubts": ["Some of these results are doubtful; see the notes after them."], "notes_on_the_results": {"doubts": ["At 32.6 eV the total energy drifted by -1.1 eV, or 4% of the kick."]}}, {"direction": "random direction 6, along [−1 0.73 0.27 −0.02], 55° from pointing at a bonded neighbour", "unit_vector": [-0.965, 0.258, -0.053], "for_any_lasting_damage_eV": 41.0, "for_a_vacancy_and_an_interstitial_eV": 59.0, "doubts": ["Some of these results are doubtful; see the notes after them."], "notes_on_the_results": {"doubts": ["At 42.8 eV a site would count as empty if an atom could fill one only from 0.05 bonds nearer, so the threshold for a vacancy may rest on our rule for an empty site.", "At 51.4 eV a site of W is filled only by an atom of Se that is 0.48 bonds from it, and could also be called empty, so the threshold for a vacancy may rest on our rule for an empty site.", "At 56.3 eV a site of W is filled only by an atom of Se that is 0.48 bonds from it, and could also be called empty, so the threshold for a vacancy may rest on our rule for an empty site."]}}], "structures": {"about": "Lengths are in Å, positions are Cartesian, and atoms are counted from 0.", "primitive_cell": {"symbols": ["W", "W", "Se", "Se", "Se", "Se"], "cell": [[3.3054, 0.0, 0.0], [-1.6527, 2.8625, 0.0], [0.0, 0.0, 13.1797]], "positions": [[0.0, 1.9084, 3.2949], [1.6527, 0.9542, 9.8848], [0.0, 1.9084, 8.2177], [1.6527, 0.9542, 4.962], [1.6527, 0.9542, 1.6278], [0.0, 1.9084, 11.5519]]}, "struck_atom_of_the_primitive_cell": 0, "supercell_in_primitive_vectors": [[3, 2, -1], [2, 3, 1], [5, 0, 0]], "struck_atom_of_the_supercell": {"number": 0, "starts_at": [0.0, 1.909, 3.295]}}, "run_times": ["a leg of a r²SCAN trajectory in VASP, 161 runs (150 to 168 atoms): 804 to 7,757 s each on 32 vCPUs (AMD EPYC, Intel Xeon).", "r²SCAN relaxation after a trajectory, in VASP, 25 runs (150 to 168 atoms): 265 to 1,360 s each on 32 vCPUs (AMD EPYC, Intel Xeon)."]}